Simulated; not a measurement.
{"formula": "CdGa4Sb4S", "space_group": "R3m", "property": "effective masses", "method": {"name": "r²SCAN+rVV10 without spin–orbit coupling or phonons, as the bare bands' conductivity masses, averaged over each edge's carriers at 300 K", "program": "The DFT code and BoltzTraP2 26.3.1", "known_error": "In our tests against HSE06 with spin–orbit coupling, r²SCAN's mean masses were 8% off for the electrons of 12 semiconductors and 13% off for the holes of nine, which were mostly too light."}, "notes": ["A carrier's mass is the harmonic mean over directions.", "The distance to the next band is the least at one k-point, among the states within 0.1 eV of the edge.", "A density-of-states mass gives the effective density of states at 300 K, and can lie under the conductivity mass where a band isn't parabolic.", "Spin–orbit coupling on its heavy atoms can change the masses markedly.", "Spin–orbit coupling splits a degenerate valence top, and can make the holes' density-of-states mass lighter.", "The remaining notes are on the crystal's structure and ground state.", "The ground state's two gaps alone don't show whether spin–orbit coupling has inverted the bands.", "With spin–orbit coupling a gap in r²SCAN+rVV10 is usually too narrow, unless the bands are inverted, so it needn't be nearer the real one than the gap without."], "caution": "The crystal's structure or ground state is in some doubt; see the notes after the results.", "values": {"electron_mass_mₑ": 0.07, "electron_masses_by_direction_mₑ": {"in the ab plane": 0.066, "along c": 0.08}, "electron_density_of_states_mass_mₑ": 0.059, "effective_density_of_conduction_states_at_300_K_per_cm3": 3.6e+17, "conduction_bottom_at": "Γ", "distance_to_the_next_conduction_band_eV": 0.36, "hole_mass_mₑ": 0.4, "hole_masses_by_direction_mₑ": {"in the ab plane": 0.28, "along c": 5.2}, "hole_density_of_states_mass_mₑ": 0.93, "effective_density_of_valence_states_at_300_K_per_cm3": 2.2e+19, "valence_top_at": "Γ", "distance_to_the_next_valence_band_eV": 0.0}, "structure": {"cell": {"a": 4.289, "c": 52.384}, "sites": [["Cd", "3a", 0, 0, 0], ["Ga", "3a", 0, 0, 0.1961], ["Ga", "3a", 0, 0, 0.3946], ["Ga", "3a", 0, 0, 0.5969], ["Ga", "3a", 0, 0, 0.7952], ["Sb", "3a", 0, 0, 0.1455], ["Sb", "3a", 0, 0, 0.5463], ["Sb", "3a", 0, 0, 0.7446], ["Sb", "3a", 0, 0, 0.9471], ["S", "3a", 0, 0, 0.3505]], "relaxed_in": "r²SCAN+rVV10", "starting_structure": "a calculated one, made by putting other elements into a structure from the Materials Project or the Crystallography Open Database and relaxing it with the learned potential PET-OMat"}, "ground_state": {"method": "r²SCAN+rVV10", "program": "dft", "energy_above_hull_meV_per_atom": 8, "magnetic_order": "none"}, "notes_on_the_results": {"notes": ["Two bands meet at the valence top.", "The remaining notes are on the crystal's structure and ground state.", "In r²SCAN+rVV10, a gap as narrow as this crystal's is often half the real one, or less."]}, "run_times": {"this_property": ["r²SCAN+rVV10 single point with band energies (10 atoms, 100 k-points, bands at 28 k-points): 38 s on 4 vCPUs (AMD EPYC).", "r²SCAN+rVV10 single point with band energies, 5 runs (10 atoms, 100 k-points): from 25 s (bands at 80 k-points) to 53 s (bands at 320 k-points) on 16 vCPUs (AMD EPYC), summing to 3.0 min.", "BoltzTraP2, band interpolation and Boltzmann transport (10 atoms, 7 bands, 398 irreducible k-points): 15 s on 4 vCPUs (AMD EPYC).", "Together these used 51 vCPU-minutes."]}}